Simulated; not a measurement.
{"film": "amorphous In–Ga–Zn oxide (In:Ga:Zn = 2:1:2)", "defect": "one H in an oxygen vacancy", "method": "Plane-wave PAW DFT in VASP 6.6.1, with the potentials In_d, Ga_d_GW, Zn, O and H, at 450 eV, in a periodic amorphous cell of about 72 metal atoms, made self-consistent at the one k-point (¼, ¼, ¼). Each run begins with a rough one in PBEsol, which in a charged cell gives a BRMIX warning, as it starts from neutral atoms. Every run is a single point at a structure that r²SCAN relaxed in our DFT code, in a cell that a learned potential had quenched. A defect's structure is a minimum from a search about one site. It needn't be the lowest there, nor its charge the stable one. The cell has one defect for about 100 O, and a uniform background cancels any charge. Its O are matched to the perfect film's by the least movement, which also names any vacant site, and a distance from the defect is from the nearest of that site and its H. r²SCAN and LAK are meta-GGAs, and HSE06 is a screened hybrid. A shift is a core electron's binding energy, as XPS sees it, less its element's mean in the perfect cell. An initial-state shift has no hole, and is that of the depth of r²SCAN's 1s level, for the metals too. A shift with the hole comes from the cost in total energy of taking an electron from one atom's O 1s, In 3d, Ga 2p or Zn 2p shell and out of the cell, while the valence electrons relax, without spin, and the atoms and the other core electrons are held. That cost less the 1s level's depth is set against its mean over eight O, or two atoms of that metal, drawn at random from the perfect cell, and the difference is added to the initial-state shift. A defect's cell is aligned with the perfect one on the levels of the half of the atoms that lie furthest from the defect. The atoms described are any hydroxyl's O, the nearest metal to any H on metal and, where electrons are trapped, the nearby metal or pair of metals whose spheres gain most s electrons in r²SCAN. Beside an H, those must also match the metals that hold the electrons in our DFT code. If that leaves no O or no metal, the most changed one is added, which is that within 4 Å whose 1s level the defect moves most, up or down. In, Ga and Zn count as bonded to O within 2.65, 2.35 and 2.5 Å, and to H within 2.45, 2.2 and 2.25, and H to O within 1.3.", "film's_making": "The film is modelled by 7 cubic, periodic and stoichiometric cells of 161 atoms, with no surface and no hydrogen of their own. A learned potential cooled each from a melt, at 10 K/ps from 1,900 to 700 K, at no pressure. 1 more of this film's cells was dropped for beginning to crystallise. r²SCAN relaxed the cells to zero pressure, though a cube keeps a shear stress of about 1 GPa, and aged them: it put a vacancy (neutral, and +2) or a proton at each O, or a hydride beside each metal atom, relaxed, undid that and relaxed again, and kept any form that was over 0.04 eV lower with no O–O or metal–metal bond. A wider search can still find lower ones. A sputtered or ALD film isn't made so, and its structure may differ.", "known_errors": "An initial-state shift can have the wrong sign beside a defect: in our first 450 or so defects, r²SCAN's hole added 0.4 to 1.0 eV at a hydroxyl, and took 0.3 to 1.0 eV from a metal with trapped electrons, 0.2 ± 0.1 from a hydride's metal and 0.1 ± 0.2 from an O beside a vacancy. Beside a charged defect that was alone, with no free carriers, the shifts would be roughly 0.2 eV higher for each positive charge and lower for each negative one, which can be 100% of them, and that isn't added. The few drawn atoms leave the zero of the shifts with a hole unsure by about 0.04 eV, or 8% of a shift of 0.5 eV. In five defects' cells, a cutoff of 600 eV or four k-points moved r²SCAN's shifts by at most 0.01 eV, or 2% of their mean size. Between gases, such shifts were within about 5% of those of PySCF with all electrons, though each metal had only two or three gases. No larger cell was tried, and no second code has repeated a film.", "lab_check": "Against hydroxyls' measured O 1s shifts in eight crystalline hydroxides and oxyhydroxides, r²SCAN's were 14% (0.16 eV) off on average, mostly too small, which passes our bar of 25%. LAK's and HSE06's were 12% off. In amorphous InGaZnO₄, ZnGa₂O₄ and ZnAl₂O₄, seven separations of O 1s from a metal's line, less the same in that metal's own oxide, were 92% (0.23 eV) off in r²SCAN, which misses that bar, though the sources themselves scatter by 0.1 to 0.3 eV. The shifts of metal–metal bonds in GaSe and InSe had the right sign and were 33% too small, but are too few for a test. No shift at a vacancy or a hydride was checked.", "series": "XPS shifts: single H atoms in oxygen vacancies in amorphous In–Ga–Zn oxide (In:Ga:Zn = 2:1:2)", "cell": {"name": "cell 3, site 116, from a later search", "atoms_with_no_defect": "In28 Ga14 Zn28 O91", "side_Å": 12.62, "film's_density_g/cm³": 6.03}, "charge": "−1", "hydrogen_is": "H on metal", "metals_about_the_vacant_site_in_the_perfect_film": "In3Ga", "atoms_within_4_Å_of_the_defect_or_described_below,_by_their_numbers_in_this_cell,_xyz_in_Å": "the vacant site: 0.19 -1.40 -1.64; H 160: 0.00 0.00 0.00; Ga 41: -0.63 -1.26 -2.96; In 1: -0.47 -1.51 0.81; Zn 59: 1.21 0.93 1.25; In 21: 1.21 0.56 -1.95; O 119: -0.03 2.38 0.55; In 25: 1.70 -3.33 -1.43; O 120: 1.62 -1.19 1.68; O 124: 0.29 -3.42 0.12; O 105: -2.65 0.56 -0.07; O 79: 2.53 1.09 -0.36; O 101: -0.50 1.68 -2.33; O 87: -2.51 -0.81 -2.62; In 17: -1.78 2.31 -0.75; O 113: 2.45 -0.38 -3.41; O 70: -1.16 -2.73 -4.05; O 84: 1.74 -3.50 -3.42; O 132: -0.96 -1.27 2.79; O 107: -0.27 -0.07 -4.54; O 73: -2.34 -2.38 0.15; Ga 36: -3.10 -1.01 -0.82; O 82: 3.50 -2.40 -0.87; O 143: 1.12 0.91 3.24; Zn 69: 3.79 -1.61 -2.62; Zn 57: 3.31 -1.71 1.04; Zn 45: -1.07 -4.86 -0.41; Zn 66: -0.76 0.44 3.84", "about_this_form": ["A wider search in r²SCAN has since found a lower form at this site and charge.", "In r²SCAN this form's highest filled level lies over the conduction edge or within 0.3 eV of it, so in a larger cell the band may take its electrons.", "Its H is bonded as at charge +1, and metals nearby trap the two further electrons. Except in Ga-rich films with no In, such forms nearly always lie over their site's form at +1 in HSE06, even with the Fermi level at the conduction edge."], "atoms": [{"line": "O 1s of atom 124", "is": "the most changed O within 4 Å", "neighbours_(and_how_many_O_each_metal_has)": "Zn at 2.05 Å (4 O), In at 2.10 Å (4 O), In at 2.15 Å (6 O), In at 2.17 Å (4 O)", "from_the_defect_Å": 2.68, "in_the_perfect_film": "Zn at 2.01 Å (4 O), In at 2.09 Å (6 O), In at 2.11 Å (5 O), In at 2.20 Å (6 O)", "moved_from_there_Å": 0.1, "initial-state_shift_in_r²SCAN_eV": 1.03, "of_which_the_change_from_the_perfect_film_eV": 0.53, "shift_with_the_hole_eV": {"r²SCAN": 0.71, "LAK": 0.72, "HSE06": 0.78}}, {"line": "In 3d of atom 1", "is": "the nearest metal to an H on metal", "neighbours": "O at 2.05, 2.17, 2.17 and 2.28 Å; H at 1.77 Å; nearest metal Zn at 2.99 Å", "from_the_defect_Å": 1.77, "in_the_perfect_film": "O at 2.08, 2.16, 2.19, 2.20, 2.20 and 2.31 Å; nearest metal Ga at 2.90 Å", "moved_from_there_Å": 0.36, "initial-state_shift_in_r²SCAN_eV": 0.13, "of_which_the_change_from_the_perfect_film_eV": 0.52, "shift_with_the_hole_eV": {"r²SCAN": -0.08, "LAK": -0.12, "HSE06": -0.1}}, {"line": "Ga 2p of atom 41", "is": "a metal with a share of the trapped electrons", "neighbours": "O at 1.91, 1.96 and 2.01 Å; nearest metal In at 2.78 Å", "from_the_defect_Å": 1.56, "in_the_perfect_film": "O at 1.82, 1.86, 1.87 and 1.90 Å; nearest metal In at 2.96 Å", "moved_from_there_Å": 0.33, "s_electrons_gained_in_r²SCAN": 0.15, "initial-state_shift_in_r²SCAN_eV": 0.28, "of_which_the_change_from_the_perfect_film_eV": 0.03, "shift_with_the_hole_eV": {"r²SCAN": -0.45, "LAK": -0.44, "HSE06": -0.47}}, {"line": "In 3d of atom 21", "is": "a metal with a share of the trapped electrons", "neighbours": "O at 2.08, 2.13, 2.13 and 2.32 Å; H at 2.36 Å; nearest metal Ga at 2.78 Å", "from_the_defect_Å": 2.23, "in_the_perfect_film": "O at 2.07, 2.08, 2.13, 2.17 and 2.51 Å; nearest metal Zn at 2.99 Å", "moved_from_there_Å": 0.34, "s_electrons_gained_in_r²SCAN": 0.04, "initial-state_shift_in_r²SCAN_eV": 0.31, "of_which_the_change_from_the_perfect_film_eV": 0.04, "shift_with_the_hole_eV": {"r²SCAN": -0.16, "LAK": -0.18, "HSE06": -0.19}}], "other_atoms_within_4_Å": {"columns": "the atom (and its neighbours), its distance from the defect in Å, its initial-state shift in r²SCAN, and the change in that from the perfect film, in eV", "rows": ["Zn 59 (4 O and 1 H, was 4 O) 1.97 0.15 0.04", "O 119 (In2Zn) 2.45 -0.85 -0.21", "In 25 (4 O, was 5 O) 2.46 0.42 0.34", "O 120 (In2Zn2) 2.62 -0.49 -0.29", "O 105 (InGaZn, was In2Ga) 2.71 -0.96 -0.45", "O 79 (In3Zn) 2.78 0.27 0.11", "O 101 (In3) 2.91 -0.31 -0.15", "O 87 (Ga2Zn2) 2.93 0.34 -0.10", "In 17 (6 O) 3.01 -0.78 -0.27", "O 113 (In2Zn2) 3.05 -0.17 -0.33", "O 70 (In2GaZn) 3.06 -0.06 -0.01", "O 84 (In3) 3.16 -0.32 0.14", "O 132 (In2Zn) 3.21 -0.25 0.13", "O 107 (In2GaZn) 3.22 0.25 -0.16", "O 73 (InGaZn) 3.25 -0.18 0.34", "Ga 36 (4 O) 3.36 -0.41 -0.27", "O 82 (In2Zn2) 3.54 0.33 0.19", "O 143 (InZn3) 3.55 -0.46 -0.36", "Zn 69 (4 O) 3.74 -0.05 -0.01", "Zn 57 (4 O) 3.86 -0.13 -0.39", "Zn 45 (4 O) 3.88 0.53 0.19", "Zn 66 (4 O) 3.94 -0.39 0.07"]}, "initial-state_shifts_in_r²SCAN_of_the_cell's_90_O": {"mean_change_from_the_perfect_film_of_the_15_within_4_Å_eV": -0.04, "greatest_eV": {"here": 1.03, "at_the_same_sites_in_the_perfect_film": 0.59}, "number_over_+0.8_eV": {"here": 1, "at_the_same_sites_in_the_perfect_film": 0}}, "rough_addition_to_the_shifts_beside_the_defect_if_it_were_alone,_with_no_background_or_free_carriers,_as_a_point_charge_in_the_film's_calculated_static_permittivity_eV": -0.2, "mean_seconds_for_one_hole_on_16_vCPUs,_with_the_last_two_starting_from_r²SCAN's_orbitals": {"the start in PBEsol": 215, "r²SCAN": 367, "LAK": 390, "HSE06": 2094}, "run_times": ["r²SCAN ground state, with core levels and field gradients, in VASP, 2 runs (161 atoms): 532 to 564 s each on 16 vCPUs (AMD EPYC, Intel Xeon).", "single points with a core hole in r²SCAN, then LAK, then HSE06, in VASP, 4 runs (161 atoms): 2,614 to 3,976 s each on 16 vCPUs (AMD EPYC, Intel Xeon).", "LAK ground state, with core levels and field gradients, in VASP (161 atoms): 671 s on 16 vCPUs (AMD EPYC).", "HSE06 ground state, with core levels and field gradients, in VASP (161 atoms): 2,498 s on 16 vCPUs (Intel Xeon)."]}